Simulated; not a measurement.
{"formula": "KCrHfS4", "space_group": "Pm", "property": "electric field gradients and quadrupole couplings", "method": {"name": "r²SCAN", "program": "dft", "known_error": "In our tests on 74 crystals, none a known magnet or with a U, 83 quadrupole couplings lay typically 10% from the measured ones, but small ones can be far off, and in four salts with nearly degenerate d orbitals Fe's Mössbauer splittings were mostly 1.6 to 3 times too large."}, "notes": ["The gradients are for atoms at rest. Vzz is the tensor's principal value of largest size. A coupling is the size of eQVzz/h, for the isotope's tabulated quadrupole moment Q (Stone, IAEA, INDC(NDS)-0833, 2021). A site's number counts its element's sites in the structure's order.", "Spin–orbit coupling is left out, which can move the gradients at and beside Hf. In our tests it moved some heavy elements' by next to nothing, and Bi's in Bi₂Se₃ by over half.", "The gradients are those of the magnetic state, whose order, uneven filling of the orbitals or slight distortion can give a site a gradient or an asymmetry that the structure's symmetry forbids. Where it makes a site's atoms differ, the largest is given. An NQR line leaves out the hyperfine field of that order, which would split it.", "The remaining notes are on the crystal's structure and ground state.", "r²SCAN can choose the wrong magnetic order, or give one to a crystal that really has none."], "caution": "The crystal's structure or ground state is in some doubt; see the notes after the results.", "structure": {"cell": {"a": 6.121, "b": 3.641, "c": 7.86, "beta": 104.92}, "sites": [["K", "1a", 0, 0, 0], ["Cr", "1a", 0.1436, 0, 0.5064], ["Hf", "1b", 0.644, 0.5, 0.5029], ["S", "1a", 0.5324, 0, 0.6909], ["S", "1a", 0.7568, 0, 0.3166], ["S", "1b", 0.0514, 0.5, 0.6842], ["S", "1b", 0.2362, 0.5, 0.3271]], "relaxed_in": "r²SCAN", "starting_structure": "a guess, made by putting other elements into another crystal's structure, and relaxing or resizing it with learned potentials"}, "values": {"sites": {"K": {"Vzz_1e21_V_per_m2": -2.49, "asymmetry": 0.42, "Vzz_axis": "at 38° to its shortest bond (to S)", "isotope": "39K", "quadrupole_coupling_size_MHz": 3.63, "highest_NQR_line_MHz": 1.87}, "Cr": {"Vzz_1e21_V_per_m2": 1.26, "asymmetry": 0.76, "isotope": "53Cr", "quadrupole_coupling_size_MHz": 4.57, "highest_NQR_line_MHz": 2.49}, "Hf": {"Vzz_1e21_V_per_m2": -3.67, "asymmetry": 0.34, "isotope": "177Hf", "quadrupole_coupling_size_MHz": 299, "highest_NQR_line_MHz": 63.3}, "S1": {"Vzz_1e21_V_per_m2": 4.08, "asymmetry": 0.11, "isotope": "33S", "quadrupole_coupling_size_MHz": 6.84, "highest_NQR_line_MHz": 3.43}, "S2": {"Vzz_1e21_V_per_m2": 4.48, "asymmetry": 0.08, "isotope": "33S", "quadrupole_coupling_size_MHz": 7.52, "highest_NQR_line_MHz": 3.76}, "S3": {"Vzz_1e21_V_per_m2": -4.88, "asymmetry": 0.52, "isotope": "33S", "quadrupole_coupling_size_MHz": 8.19, "highest_NQR_line_MHz": 4.27}, "S4": {"Vzz_1e21_V_per_m2": -4.86, "asymmetry": 0.56, "isotope": "33S", "quadrupole_coupling_size_MHz": 8.15, "highest_NQR_line_MHz": 4.28}}}, "ground_state": {"method": "r²SCAN", "program": "dft", "energy_above_hull_meV_per_atom": 0, "magnetic_order": "antiferromagnetic"}, "notes_on_the_results": {"notes": ["The remaining notes are on the crystal's structure and ground state.", "Without a U, the gap in r²SCAN of a compound with moments on an open d shell can be several times too narrow."]}, "run_times": {"this_property": ["r²SCAN single point with electric field gradients (14 atoms, 120 k-points, spin-polarised): 40 s on 16 vCPUs (Intel Xeon)."]}}